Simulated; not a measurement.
{"formula": "LiFe2P3O10", "space_group": "P2_1/m", "property": "Bader charges", "method": {"name": "r²SCAN+U (U = 2.5 eV on Fe), with Bader's analysis of the density", "program": "our DFT code", "known_error": "In our tests on over 100 crystals, our DFT code's and VASP's mean charges of an element differed by 0.01 e in the median, and by about 0.3 e at most, in perchlorates, where our DFT code's match a calculation with all the electrons."}, "notes": ["Sites are numbered by element in the order of the structure's list, and are given only where an element's atoms differ by 0.05 e or more.", "A Bader charge is not an oxidation state: in a salt it's usually smaller, and in an alloy it also counts how the atoms share the space.", "Our own script averages the atoms' charges, and gives any maximum of the density on a bond between two like atoms of a non-metal or metalloid to those atoms.", "The remaining notes are on the crystal's structure and ground state.", "In our tests on oxides, the gap in r²SCAN with a U missed measured ones by 0.5 eV on average, and was about as often too wide as too narrow.", "r²SCAN+U can choose the wrong magnetic order, or give one to a crystal that really has none."], "structure": {"cell": {"a": 4.596, "b": 8.591, "c": 9.061, "beta": 96.72}, "sites": [["Li", "2a", 0, 0, 0], ["Fe", "4f", 0.0438, 0.0661, 0.3324], ["P", "2e", 0.3323, 0.25, 0.824], ["P", "2e", 0.4627, 0.25, 0.1403], ["P", "2e", 0.6059, 0.25, 0.5345], ["O", "2e", 0.3056, 0.25, 0.4458], ["O", "2e", 0.5578, 0.25, 0.9726], ["O", "2e", 0.5619, 0.25, 0.7081], ["O", "2e", 0.7572, 0.25, 0.235], ["O", "4f", 0.1607, 0.1016, 0.8184], ["O", "4f", 0.2213, 0.6016, 0.4859], ["O", "4f", 0.2831, 0.103, 0.1534]], "relaxed_in": "r²SCAN+U (U = 2.5 eV on Fe)", "starting_structure": "a calculated one from the Materials Project"}, "values": {"mean_charges_e": {"Li": 0.92, "Fe": 1.56, "P": 3.88, "O": -1.57}, "charges_of_unlike_sites_e": {"O1": -1.55, "O2": -1.61, "O3": -1.62, "O4": -1.56, "O5": -1.57, "O6": -1.55, "O7": -1.57}, "mean_basin_volumes_Å3": {"Li": 3.5, "Fe": 9.9, "P": 2.8, "O": 14.6}}, "ground_state": {"method": "r²SCAN+U", "program": "our DFT code", "energy_above_hull_meV_per_atom": 0, "magnetic_order": "antiferromagnetic"}, "run_times": {"this_property": ["Our DFT code, r²SCAN+U single point with Bader charges (32 atoms, 108 k-points, spin-polarised): 75 s on 16 vCPUs (Intel Xeon)."]}}